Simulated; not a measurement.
{"formula": "Ti6PdPt", "space_group": "Pm-3", "property": "optical response and colour of a metal", "method": {"name": "r²SCAN", "program": "dft", "known_error": "In our tests on 21 metals, its reflectance near 633 nm missed the measured one by 4 percentage points in the median, but by 19 to 28 in copper, TiN and AuAl₂, and in an earlier test by 38 in VN."}, "notes": ["The spectrum is that of independent particles, without local fields or spin–orbit coupling. The free electrons' damping isn't calculated, but taken as 0.1 eV. The transitions between bands are smeared by 0.1 eV, and their lifetimes, which would smooth peaks and dips, are left out.", "A reflectance is a flat surface's at normal incidence, and the colour is that of its mirror reflection in daylight. They and ε are means over polarisations. The film is free-standing and has that mean ε, and the sunlight is AM1.5G. The sphere is far smaller than the wavelength, and a value for a range is a mean over photon energy. The dip is the lowest clear local minimum from 390 to 750 nm, and its place is only rough.", "These are the figures of the magnetic order that is given, and can change much with that order. The plasma energy and colour can be far off if the moments are false. Its magnetic order, with its orbitals, has less symmetry than the structure, and so adds to any difference between polarisations. Domains, or warmth, would average that part out.", "The lowest plasmon is taken as the first energy at which ε₁ rises through zero with an ε₂ under 2, or under 5 if that zero is sharp. The strongest peak of energy loss can lie far higher. Over 8 eV ε₁ often grazes zero, so the plasmon can be many eV wide, and another zero could have counted. Its energy hasn't been tested against measurement."], "caution": "The crystal's structure or ground state is in some doubt; see the notes after the results.", "structure": {"cell": {"a": 5.044}, "sites": [["Ti", "6f", 0.2507, 0, 0.5], ["Pd", "1a", 0, 0, 0], ["Pt", "1b", 0.5, 0.5, 0.5]], "relaxed_in": "r²SCAN", "starting_structure": "a calculated one from the Open Quantum Materials Database"}, "values": {"unscreened_plasma_energy_of_free_electrons_eV": 3.11, "least_unscreened_plasma_energy_over_polarisations_eV": 3.03, "lowest_plasmon_eV": 13.41, "interband_onset_eV": null, "reflectance_percent": {"450 nm": 48, "550 nm": 63, "633 nm": 67, "650 nm": 67}, "permittivity_at_633_nm": {"ε1": -12, "ε2": 24}, "dip_in_reflectance": {"wavelength_nm": 410, "reflectance_percent": 41}, "interband_ε2": {"0.5 eV": 71, "0.75 eV": 66, "1 eV": 55, "1.25 eV": 51, "1.5 eV": 42, "2 eV": 22, "3 eV": 11, "5 eV": 9.7}, "plasmonic_quality_−ε1/ε2_at_633_nm": 0.49, "colour_CIELAB": {"L*": 83, "a*": -2, "b*": 13, "C*": 13}, "sunlight_absorbed_by_an_opaque_piece_percent": 36, "daylight_through_a_10_nm_film_percent": 23, "absorption_of_a_small_sphere_in_water_um2_per_um3": {"400 to 700 nm": 18, "700 to 1350 nm": 3.2}, "mean_interband_ε2_from_800_to_2500_nm": 57}, "ground_state": {"method": "r²SCAN", "program": "dft", "energy_above_hull_meV_per_atom": 2, "magnetic_order": "ferrimagnetic", "kind_of_order_is_decided_in_this_method": false}, "notes_on_the_results": {"notes": ["The free electrons' plasma energy is 3.11 eV (3.3 along c, 3.1 along b and 3.0 along a). The mean ε₁ first rises through zero at 0.37 eV, but with an ε₂ of 85 that is too damped to count as a plasmon. The lowest zero that is sharp, or has little loss, is the plasmon at 13.41 eV.", "Up to 8 eV, the mean ε₂ of the transitions between bands has a local peak of 15 at 4.1 eV. It is already over 1 at 0.3 eV, the lowest energy that is looked at, so no onset is given. A clear window, in which it stays under 1 just above the plasmon, is looked for only where the plasmon lies under 5 eV.", "Between 0.5 and 5 eV, a small sphere of it in water absorbs with its most prominent peak at 2.79 eV, where its cross-section for each volume is 30 μm² per μm³ and ε is −1.9 + 9.3i. By 5 eV that cross-section has risen further, to 54. The sphere's plasmon needs ε₁ near −3.5 and a small ε₂.", "From 1.17 eV to 1.26 eV, ε₁ is negative for one polarisation and positive for another, and that is the widest of several such stretches. But to count as hyperbolic it has to be larger in size than ε₂ in both, and no such range is 0.05 eV wide. Within that stretch it comes nearest at 1.20 eV, where ε is −4.1 + 60i along c and 2.4 + 51i along b.", "The remaining notes are on the crystal's structure and ground state.", "The magnetic order is undecided, since the lowest states are too close to rank with confidence. DFT often gives a metal weak moments that the real one lacks, so this one's may not be real."]}, "run_times": {"this_property": ["r²SCAN single point with independent-particle optics (8 atoms, 686 k-points, 79 empty bands, k·p interpolation between the k-points, spin-polarised): 12 min on 16 vCPUs (AMD EPYC)."]}}